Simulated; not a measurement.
{"formula": "CdGa4As4Se", "space_group": "R3m", "property": "phonon spectrum", "method": {"name": "harmonic phonons by finite displacements in r²SCAN", "program": "The DFT code for the forces and phonopy 4.13 for the dynamical matrices, with our own scripts for the force constants, their interpolation and the sums", "known_error": "In our tests of r²SCAN on insulators without moments, the highest optical frequency at Γ, without any longitudinal shift, was typically 1.3% from the measured one (91 crystals) and the entropy at 298 K 1.2% (62), with nine in ten within about 6 and 4%, but one soft polar mode was 30% too low. Those tests had phonopy's usual interpolation, and not this one, which hasn't been tested against measurement. It's least sure for the softest sound waves, which it can make too stiff or too soft, and so for the displacements, above all in layers, chains or molecules."}, "notes": ["The force constants are from frozen waves at 4 distinct wavevectors, on a superlattice that is at least 8 Å across.", "The LO–TO splitting is from Born charges and ε∞ found by perturbation theory with r²SCAN.", "The optical frequencies at Γ are without the shift of the longitudinal modes.", "On a superlattice under 10 Å across the displacements may be off by 5% or more, since it has few of the long waves on which they rest.", "The sums over the modes are given whether or not the crystal survives to each temperature, and leave out anharmonicity and thermal expansion.", "An instability between the calculated wavevectors could be missed, as could a weak one to a uniform strain.", "The Debye temperature is that of a Debye spectrum with the same mean frequency, and can lie far from the usual one, which rests on the sound waves.", "Wavevectors q are in the reciprocal axes of the conventional cell."], "values": {"has_imaginary_modes": false, "highest_frequency_cm-1": 280, "optical_frequencies_at_gamma_cm-1": [35, 35, 41, 41, 54, 54, 62, 62, 97, 100, 165, 165, 167, 182, 224, 243, 251, 252, 252, 254, 254, 257, 257, 261, 261, 267, 272], "highest_longitudinal_frequency_at_gamma_cm-1": 280, "frequencies_at_zone_boundary_cm-1": {"q = (0, 0, 3/2)": [21, 21, 24, 24, 43, 43, 50, 51, 55, 55, 62, 62, 137, 144, 165, 165, 193, 221, 246, 252, 252, 254, 254, 257, 257, 261, 261, 261, 273, 279], "q = (1/2, 0, 1/2)": [36, 54, 65, 67, 75, 80, 83, 87, 94, 98, 142, 170, 177, 186, 193, 200, 205, 216, 228, 229, 232, 236, 241, 242, 244, 247, 247, 251, 254, 255], "q = (0, 1/2, 1)": [36, 58, 65, 68, 73, 79, 80, 83, 94, 100, 145, 170, 177, 184, 192, 198, 209, 216, 228, 229, 230, 237, 241, 242, 244, 247, 249, 251, 254, 254]}, "dispersion_cm-1": {"(ζ, 0, 0)": {"ζ = 0": [0, 0, 0, 35, 35, 41, 41, 54, 54, 62, 62, 97, 99, 165, 167, 168, 182, 224, 243, 251, 251, 252, 254, 254, 257, 257, 261, 267, 272, 280], "ζ = 3/4*": [34, 47, 51, 56, 61, 68, 71, 75, 91, 107, 109, 125, 144, 154, 171, 179, 187, 215, 233, 241, 246, 249, 249, 253, 253, 254, 256, 257, 262, 271], "ζ = 3/2": [36, 58, 65, 68, 73, 79, 80, 83, 94, 100, 145, 170, 177, 184, 192, 198, 209, 216, 228, 229, 230, 237, 241, 242, 244, 247, 249, 251, 254, 254]}, "(ζ, ζ, 0)": {"ζ = 0": [0, 0, 0, 35, 35, 41, 41, 54, 54, 62, 62, 97, 99, 165, 167, 168, 182, 224, 243, 251, 251, 252, 254, 254, 257, 257, 261, 267, 272, 280], "ζ = 1/3*": [52, 61, 63, 81, 82, 86, 122, 123, 125, 127, 145, 163, 183, 184, 187, 195, 196, 201, 215, 216, 216, 231, 241, 246, 247, 248, 249, 251, 253, 256], "ζ = 1/2": [36, 58, 65, 68, 73, 79, 80, 83, 94, 100, 145, 170, 177, 184, 192, 198, 209, 216, 228, 229, 230, 237, 241, 242, 244, 247, 249, 251, 254, 254]}, "(0, 0, ζ)": {"ζ = 0": [0, 0, 0, 35, 35, 41, 41, 54, 54, 62, 62, 97, 100, 165, 165, 169, 182, 226, 243, 251, 251, 254, 254, 257, 257, 261, 261, 262, 272, 278], "ζ = 3/4*": [12, 12, 26, 31, 31, 42, 42, 54, 54, 62, 62, 75, 120, 158, 165, 165, 189, 224, 245, 251, 251, 254, 254, 257, 257, 261, 261, 262, 273, 279], "ζ = 3/2": [21, 21, 24, 24, 43, 43, 50, 51, 55, 55, 62, 62, 137, 144, 165, 165, 193, 221, 246, 252, 252, 254, 254, 257, 257, 261, 261, 261, 273, 279]}}, "density_of_states": {"bin_width_cm-1": 20, "percent_of_modes": [0, 3, 8, 10, 9, 5, 3, 3, 7, 8, 5, 8, 29, 3]}, "mean_frequency_cm-1": 169, "mean_frequency_by_element_cm-1": {"Cd": 104, "Ga": 175, "As": 182, "Se": 156}, "debye_temperature_of_the_mean_frequency_K": 324, "widest_gap_cm-1": 0, "zero_point_energy_meV_per_atom": 31.4, "vibrational_free_energy_meV_per_atom": {"50 K": 31, "100 K": 26, "200 K": 6, "298 K": -25, "600 K": -162, "1000 K": -403}, "vibrational_entropy_J_per_K_mol_atoms": {"50 K": 4.5, "100 K": 12.4, "200 K": 25.5, "298 K": 34.5, "600 K": 51.4, "1000 K": 64.0}, "isochoric_heat_capacity_J_per_K_mol_atoms": {"50 K": 7.5, "100 K": 15.5, "200 K": 21.7, "298 K": 23.4, "600 K": 24.5, "1000 K": 24.8}, "isochoric_specific_heat_at_298_K_J_per_g_K": 0.304, "mean_on_site_force_constant_N_per_m": {"Cd": 98, "Ga": 150, "As": 172, "Se": 132}, "rms_displacement_along_one_axis_at_298_K_Å": {"Cd": 0.132, "Ga": 0.097, "As": 0.091, "Se": 0.113}, "rms_displacement_along_one_axis_at_0_K_Å": {"Cd": 0.046, "Ga": 0.043, "As": 0.041, "Se": 0.044}, "rms_displacement_by_axis_at_298_K_Å": {"Cd": {"c": 0.113, "perpendicular to c": 0.141}, "Ga": {"c": 0.098, "perpendicular to c": 0.097}, "As": {"c": 0.092, "perpendicular to c": 0.091}, "Se": {"c": 0.095, "perpendicular to c": 0.122}}}, "structure": {"cell": {"a": 4.042, "c": 50.452}, "sites": [["Cd", "3a", 0, 0, 0], ["Ga", "3a", 0, 0, 0.1964], ["Ga", "3a", 0, 0, 0.4004], ["Ga", "3a", 0, 0, 0.5941], ["Ga", "3a", 0, 0, 0.7984], ["As", "3a", 0, 0, 0.0513], ["As", "3a", 0, 0, 0.2453], ["As", "3a", 0, 0, 0.4493], ["As", "3a", 0, 0, 0.8473], ["Se", "3a", 0, 0, 0.6422]], "relaxed_in": "r²SCAN", "starting_structure": "a calculated one from the Materials Project"}, "ground_state": {"method": "r²SCAN", "program": "dft", "energy_above_hull_meV_per_atom": 24, "magnetic_order": "none"}, "notes_on_the_results": {"notes": ["For the interpolation, each force constant, apart from the dipoles' part, which is summed by Ewald's method, is shared among its pair's periodic images, with weights that fall as the seventh power of their distance, and the shares are then adjusted to meet Born and Huang's conditions of rotational invariance and zero stress. That leaves the modes at the superlattice's own wavevectors as they were calculated.", "The zone's boundary is listed only where a wave doubles the cell. The softest mode there has 48% of its kinetic energy on As and 46% on Ga, and moves the atoms mostly perpendicular to c.", "The spectrum has no gap wider than 6 cm⁻¹.", "The dispersion's lines are in the reciprocal axes of the conventional cell, and run from Γ up to the wave that doubles the primitive cell. A point with * is interpolated, which is least sure for the lowest branches, and can make a real mode imaginary, or an imaginary one real. At ζ = 0 the longitudinal modes have their shift for that direction. On a superlattice under 10 Å across, a low mode with * can be off by half or more, as one was in our test of HfVGe.", "The remaining notes are on the crystal's structure and ground state.", "At its size, the gap in r²SCAN is typically 20 to 40% too narrow, by our tests, and can be under half the real one."]}, "run_times": {"this_property": ["r²SCAN single point (10 atoms, 200 k-points): 49 s on 4 vCPUs (AMD EPYC).", "r²SCAN single point, 70 runs: from 26 s (10 atoms, 200 k-points) to 1.7 min (20 atoms, 100 k-points) on 16 vCPUs (AMD EPYC), summing to 57 min.", "r²SCAN DFPT permittivity and Born charges with their ground state (10 atoms, 196 k-points, further k-points of its own for the field's response): 8.5 min on 4 vCPUs (Intel Xeon 6975P-C).", "phonopy, phonon spectrum and thermal properties from given force constants (10 atoms): 3 s on 4 vCPUs (AMD EPYC).", "phonopy, phonon spectrum and thermal properties from given force constants (10 atoms): 15 s on 1 vCPU (Intel Xeon).", "phonopy, phonon density of states from given force constants (10 atoms): 5 s on 1 vCPU (Intel Xeon).", "phonopy, phonon dispersion from given force constants (10 atoms): 1 s on 1 vCPU (Intel Xeon).", "Together these used 16 vCPU-hours."]}}